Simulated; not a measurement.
{"formula": "Ba8Bi4O17", "space_group": "Cm", "property": "point defect", "of": {"defect": "O vacancy", "site": ["O", "2a", 0.9431, 0, 0.3054]}, "method": {"name": "r²SCAN supercell at one k-point, searched from several starting structures in PBEsol, corrected for its size, and set against HSE06's band edges", "program": "VASP 6.6.1, with our DFT code for the band edges and the permittivity, and pydefect 0.10.1 for the correction", "known_error": "Seven anion vacancies' levels were 0.6 eV from measured ones on average; formation energies were 0.5 eV off for Schottky and Frenkel pairs, nearly all in halides, and a like calculation of neutral oxygen vacancies was 0.8 eV off."}, "notes": ["The band edges are HSE06's, by our DFT code, 1.9 eV apart. Aligned by the mean electrostatic potential, HSE06's valence-band top lies 0.35 eV below r²SCAN's, and its conduction-band bottom 0.27 eV above r²SCAN's, whose gap is 1.29 eV with the supercell's settings. These values leave out spin–orbit coupling, which narrows the ground state's gap by 0.02 eV. Unless it is said below, a deep level stays put while those edges move, so its depth changes by that edge's shift.", "Only the nearest neighbours are listed, so longer bonds may be left out.", "The remaining notes are on the crystal's structure and ground state.", "The gap in r²SCAN is typically 20 to 30% too narrow, by our tests."], "caution": "Some of these results are doubtful; see the notes after them.", "values": {"stable_charges": null, "transition_levels": null, "formation_energy_with_fermi_level_at_valence_band_top_eV": null, "formation_energy_with_fermi_level_in_mid_gap_eV": null}, "structure": {"cell": {"a": 19.806, "b": 8.801, "c": 6.284, "beta": 107.24}, "sites": [["Ba", "2a", 0, 0, 0], ["Ba", "2a", 0.3643, 0, 0.3025], ["Ba", "4b", 0.0204, 0.2381, 0.5123], ["Ba", "4b", 0.1906, 0.2364, 0.1719], ["Ba", "4b", 0.3287, 0.2563, 0.7841], ["Bi", "2a", 0.1789, 0, 0.654], ["Bi", "2a", 0.514, 0, 0.0137], ["Bi", "2a", 0.6747, 0, 0.6546], ["Bi", "2a", 0.8414, 0, 0.3322], ["O", "2a", 0.1116, 0, 0.3262], ["O", "2a", 0.0905, 0, 0.7783], ["O", "2a", 0.2663, 0, 0.5264], ["O", "2a", 0.25, 0, 0.9778], ["O", "2a", 0.459, 0, 0.6762], ["O", "2a", 0.5703, 0, 0.3655], ["O", "2a", 0.6081, 0, 0.94], ["O", "2a", 0.7398, 0, 0.4316], ["O", "2a", 0.7791, 0, 0.984], ["O", "2a", 0.8899, 0, 0.6787], ["O", "2a", 0.9431, 0, 0.3054], ["O", "4b", 0.1758, 0.2428, 0.6555], ["O", "4b", 0.331, 0.2674, 0.3358], ["O", "4b", 0.4658, 0.1976, 0.0674]], "relaxed_in": "r²SCAN", "starting_structure": "a calculated one from the Materials Project"}, "ground_state": {"method": "r²SCAN", "program": "our DFT code", "energy_above_hull_meV_per_atom": 10, "magnetic_order": "none"}, "notes_on_the_results": {"notes": ["By its imaginary polar vibration the perfect crystal would distort at 0 K, and these numbers are for the undistorted form.", "Charges from +2 to −2 were calculated, in a supercell of 58 atoms whose images lie 10.8 Å apart. There, at one mean-value k-point, away from Γ, VASP relaxed 15 defect structures with PBEsol, and then, with r²SCAN, the best at each charge that the defect held. A relaxation stops, often at its first step in the second functional, once it is predicted to gain under 4 meV more in the first or 8 meV in the second, and that gain is counted. One that runs out of steps may have up to 50 meV left. The size correction (after Kumagai and Oba) uses a static permittivity taken as 25 to 37 by axis. In our DFT code's perturbation theory with r²SCAN a polar vibration is imaginary, at 63i cm⁻¹, so the crystal has no static permittivity of its own, and that vibration is taken as real and very soft. Of two sites it is on the one that is lowest at a charge of 0, by 0.03 eV in PBEsol. Its other charges were started only there, and on another site its levels may differ. Of the 14 sites that O has, only three were calculated.", "The defect's levels aren't settled, since at a charge of +2, 0 and −2 the whole cell rearranged. Started from the same rearrangement, the perfect supercell falls by 0.12 eV in PBEsol, so at the search's rough settings the crystal itself isn't stable.", "The study goes on without counting those runs of the defect, so none of the numbers below is settled. That leaves no calculated state at a charge of +2 and −2, though one there may be stable. It may lie far lower, so any formation energy below may be far too high, and any charge beyond those that were calculated is a guess. Started from the distortion around one of the defect's states, the perfect supercell falls by 0.13 eV in PBEsol, and each state's energy may hold a gain of that kind. As the Fermi level rises through the gap, the defect's charge goes from +1 to 0, then −1. (+1/0) lies 0.94 eV above the valence-band top and 0.97 eV below the conduction-band bottom. (0/−1) lies 1.12 eV above the valence-band top and 0.78 eV below the conduction-band bottom.", "At a charge of 0, its nearest Bi (at first 2.07 Å away) moves about 0.55 Å inwards, and its nearest Ba (at first 2.50 Å away) moves by under 0.05 Å on average. At a charge of −1, with one unpaired electron and 71% of the atoms' spin on four O and one Bi, its nearest Bi (at first 2.07 Å away) moves about 0.55 Å inwards, and its nearest Ba (at first 2.50 Å away) moves about 0.05 Å inwards. At a charge of +1, with one unpaired electron and 79% of the atoms' spin on four O and one Bi, one O atom nearby moves 1.6 Å, to lie between two empty sites, and then has 1 Bi at 2.17 Å and 1 Ba at 2.61 Å.", "Formation energy, not settled: 1.00 eV with the Fermi level in mid-gap (0.06 eV at the valence-band top and 0.22 eV at the conduction-band bottom), with a chemical potential, counted from the element at 0 K, of −1.03 eV for O, in equilibrium with solid Ba₂BiO₄ (structure by analogy) and solid Ba₄Bi₂O₉ (structure by analogy). By these energies the crystal can't form from O₂ at 1000 K and 1 bar (−1.10 eV for O), so, of the growths that its competing phases allow, the one that needs the least of that gas is taken, whether or not it is the best. These energies put the crystal 10 meV per atom above its competing phases of other formulas, which is within the functional's error, so it is taken as level with them, which narrows the chemical potentials' range or fixes them.", "At a charge of +1 the defect can capture an electron from the conduction-band bottom, which frees 0.97 eV. Its luminescence isn't settled, since its levels aren't, so these numbers are only for information. The atoms then move, by 13.6 amu^½ Å in mass-weighted distance, and give 0.65 eV to phonons, so the emission peaks at 0.32 eV. Of that relaxation, 0.26 eV is the correction for the cell's size, mostly for the ions' polarisation beyond it. The motion and its forces are only those within the cell. By the forces that set off that motion, the phonons' mean energy is 47 meV, and so the Huang–Rhys factor is 14. That makes the band 0.41 eV wide at half its height in the cold, and 0.49 eV at 300 K. The two states' parabolas cross 0.04 eV up, which is the classical barrier to capture without light. Any error in HSE06's gap passes into these energies.", "At a charge of +2, 0 and −2 at least one starting structure didn't settle, or rearranged the whole cell, and is left out. It didn't settle on every site, so a lower one may have been missed.", "These further numbers aren't settled. States at a charge of +2, 0 and −2 aren't counted, since the whole cell rearranged. If they are counted, then by r²SCAN's own states, at +2, +1, 0, −1 and −2, (+2/0) lies 0.92 eV below the conduction-band bottom, and (0/−2) lies 0.79 eV below the conduction-band bottom. A rearranged cell's energy may include the 0.12 eV that the perfect supercell gains too. The formation energy in mid-gap is then 0.69 eV, under the conditions of growth that favour the defect most.", "The remaining notes are on the crystal's structure and ground state.", "The crystal's relaxation moved far from the starting structure."]}, "run_times": {"this_property": ["Our DFT code, r²SCAN single point (29 atoms, 24 k-points): 20 s on 4 vCPUs (Intel Xeon 6975P-C).", "Our DFT code, HSE06 single point with band energies (29 atoms, 32 k-points, bands at 1 k-point): 2.7 min on 32 vCPUs (AMD EPYC).", "Our DFT code, r²SCAN single point with band energies (29 atoms, 48 k-points, bands at 4 k-points): 3.4 min on 4 vCPUs (AMD EPYC 7R43).", "Our DFT code, r²SCAN DFPT Γ-point phonons, permittivity and Born charges with their ground state (29 atoms, 48 k-points, further k-points of its own for the field's response): 3.5 min on 16 vCPUs (AMD EPYC 9R45).", "pydefect, finite-size charge corrections, 15 runs: 1 to 3 s each on 4 vCPUs, summing to 32 s.", "Its runs, timed or not, include those on the perfect crystal, and any on an element, but not those behind its hull of competing phases."]}}